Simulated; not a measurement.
{"formula": "Nb2VSb", "space_group": "P4_2/mmc", "property": "plasma frequency and Fermi velocity", "method": {"name": "r²SCAN", "program": "The DFT code and BoltzTraP2 26.3.1", "known_error": "In our tests on 28 metals, its plasma frequencies missed the measured ones by 13% in the median and were mostly too high, most of all in the magnets Fe and FeSn, at 1.7 and 2.6 times the measured."}, "notes": ["BoltzTraP2 interpolated the bands from 195 irreducible k-points. The sums over the Fermi surface are at 300 K, without spin–orbit coupling. The plasma frequency is Drude's, unscreened. All electrons are taken to have one mean free path λ, which isn't calculated. Correlations that make electrons heavier are left out.", "These are the figures of the magnetic order that is given, and can change much with that order."], "caution": "The crystal's structure or ground state is in some doubt; see the notes after the results.", "structure": {"cell": {"a": 5.211, "c": 5.15}, "sites": [["Nb", "4j", 0.2494, 0, 0], ["V", "2f", 0.5, 0.5, 0.25], ["Sb", "2c", 0, 0.5, 0]], "relaxed_in": "r²SCAN", "starting_structure": "a calculated one from the Open Quantum Materials Database"}, "values": {"plasma_frequency_eV": 1.93, "rms_fermi_velocity_1e5_m_per_s": 2.34, "resistivity_times_mean_free_path_1e-16_ohm_m2": 34.6, "lowest_plasma_frequency_eV": 1.87, "highest_plasma_frequency_eV": 2.05, "resistivity_times_mean_free_path_along_best_axis_1e-16_ohm_m2": 29.4, "resistivity_times_mean_free_path_along_worst_axis_1e-16_ohm_m2": 37.9}, "ground_state": {"method": "r²SCAN", "program": "dft", "energy_above_hull_meV_per_atom": 62, "magnetic_order": "antiferromagnetic"}, "notes_on_the_results": {"notes": ["The plasma frequency is 1.87 eV in the ab plane and 2.05 along c, with a root mean square of 1.93. On their own k-mesh, these sums have 0.45 states per eV and atom at the Fermi level.", "The resistivity times λ is 37.9 × 10⁻¹⁶ Ω m² in the ab plane and 29.4 along c, with a harmonic mean of 34.6.", "The remaining notes are on the crystal's structure and ground state.", "Only some starts reach its moments, and DFT often gives such a metal moments that the real one lacks, so this one's may not be real."]}, "run_times": {"this_property": ["r²SCAN single point with band energies, 5 runs (16 atoms, 320 k-points, spin-polarised): from 36 s (bands at 195 k-points) to 2.5 min (bands at 320 k-points) on 16 vCPUs, summing to 5.3 min.", "BoltzTraP2, band interpolation and Boltzmann transport, 3 runs (16 atoms, 24 bands): from 4 s (42 irreducible k-points) to 5 s (195 irreducible k-points) on 4 vCPUs (Intel Xeon), summing to 13 s.", "Together these used 85 vCPU-minutes."]}}